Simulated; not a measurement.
{"formula": "CuSn(PO4)2", "space_group": "P2_1/m", "property": "dielectric response", "method": {"name": "r²SCAN finite displacements for the vibrations and the Born charges, by forces and Berry phases, and HSE06 perturbation theory for the electronic permittivity, at 0 K, in its magnetic order and averaged over that order's domains", "program": "dft", "known_error": "In our tests of this method on magnetic insulators in which HSE06 gave a value, most of them with a U, the electronic permittivity was typically 5% from the measured one (12 crystals, whose mean errors reached 10%), and the static one typically 7% (15, many measured at room temperature, whose mean errors reached 21%)."}, "notes": ["Perturbation theory here doesn't take r²SCAN with spin, so the electronic permittivity is HSE06's, on the same structure.", "The indices and the reflectance, at normal incidence, hold well below the gap and above the vibrations, and the polarisability is by Clausius and Mossotti's relation. A single permittivity is a mean over directions, and the single index and the reflectance follow from the mean electronic permittivity. The principal indices are listed lowest first, and the birefringence is their spread.", "Tensors have x along a and y in the plane of a and b, and a Born tensor is that of the atom at its site's listed position, with a row for each direction of the field. An element's sites are numbered in the structure's order.", "The listed frequencies are harmonic, at Γ and transverse, with each degenerate set given once. Stability away from Γ wasn't calculated.", "The values leave out spin–orbit coupling.", "The remaining notes are on the crystal's structure and ground state.", "r²SCAN can choose the wrong magnetic order, or give one to a crystal that really has none."], "caution": "The crystal's structure or ground state is in some doubt; see the notes after the results.", "values": {"static_permittivity": 6.84, "electronic_permittivity": 2.95, "ionic_permittivity": 3.88, "refractive_index": 1.72, "principal_refractive_indices": [1.666, 1.74, 1.749], "birefringence": 0.083, "reflectance_below_the_gap": 0.07, "electronic_polarisability_Å3_per_formula_unit": 13.6, "static_permittivity_tensor": [[6.23, 0, -0.19], [0, 7.96, 0], [-0.19, 0, 6.33]], "electronic_permittivity_tensor": [[2.8, 0, 0.08], [0, 3.03, 0], [0.08, 0, 3.03]], "born_charges_e": [{"site": "Cu", "mean": 2.22, "tensor": [[1.85, 0, 0.23], [0, 2.56, 0], [0.39, 0, 2.25]]}, {"site": "Sn", "mean": 4.22, "tensor": [[4.01, 0, 0.06], [0, 4.4, 0], [-0.16, 0, 4.26]]}, {"site": "P1", "mean": 3.78, "tensor": [[3.25, 0, -0.23], [0, 4.08, 0], [0.75, 0, 4.01]]}, {"site": "P2", "mean": 3.73, "tensor": [[3.67, 0, 0.8], [0, 3.27, 0], [-0.25, 0, 4.25]]}, {"site": "O1", "mean": -1.73, "tensor": [[-2.64, 0, 0.66], [0, -1.05, 0], [0.85, 0, -1.48]]}, {"site": "O2", "mean": -1.53, "tensor": [[-1.98, 0, -0.5], [0, -1.07, 0], [-0.89, 0, -1.55]]}, {"site": "O3", "mean": -1.82, "tensor": [[-1.12, 0, 0.04], [0, -1.14, 0], [0.03, 0, -3.21]]}, {"site": "O4", "mean": -1.65, "tensor": [[-1.11, 0, -0.41], [0, -1.02, 0], [-0.15, 0, -2.81]]}, {"site": "O5", "mean": -1.81, "tensor": [[-1.59, 0.12, -0.61], [-0.01, -2.37, 0.42], [-0.49, 0.26, -1.48]]}, {"site": "O6", "mean": -1.8, "tensor": [[-1.38, -0.12, 0.28], [-0.26, -2.65, 0.7], [0.2, 0.46, -1.38]]}], "infrared_active_frequencies_cm-1": [100, 115, 151, 177, 189, 195, 221, 222, 231, 286, 318, 320, 326, 336, 373, 386, 466, 511, 518, 532, 535, 575, 596, 647, 682, 890, 955, 962, 963, 1063, 1079, 1106, 1221], "permittivity_that_each_adds": [0.46, 0.09, 0.02, 0.05, 0.04, 0.63, 0.28, 0.35, 0.02, 0.19, 0.03, 0.25, 0.03, 0.1, 0.04, 0.15, 0.04, 0.02, 0.04, 0.11, 0.04, 0.03, 0.01, 0.07, 0.08, 0.23, 0.03, 0.08, 0.01, 0.16, 0.19, 0.01, 0.02], "other_optical_frequencies_cm-1": [61, 84, 90, 130, 145, 155, 156, 171, 198, 206, 214, 225, 276, 317, 319, 320, 346, 358, 381, 467, 511, 516, 549, 564, 580, 591, 645, 694, 898, 960, 967, 970, 1010, 1071, 1100, 1146], "highest_polar_longitudinal_frequency_cm-1": 1253}, "structure": {"cell": {"a": 4.905, "b": 5.986, "c": 9.867, "beta": 92.96}, "sites": [["Cu", "2e", 0.1236, 0.25, 0.2072], ["Sn", "2e", 0.4368, 0.25, 0.7162], ["P", "2e", 0.6157, 0.25, 0.4052], ["P", "2e", 0.8953, 0.25, 0.9063], ["O", "2e", 0.1964, 0.25, 0.875], ["O", "2e", 0.3086, 0.25, 0.3791], ["O", "2e", 0.6826, 0.25, 0.5595], ["O", "2e", 0.8667, 0.25, 0.0572], ["O", "4f", 0.2676, 0.5548, 0.1673], ["O", "4f", 0.2481, 0.5428, 0.6585]], "relaxed_in": "r²SCAN", "starting_structure": "a calculated one from the Materials Project"}, "ground_state": {"method": "r²SCAN", "program": "dft", "energy_above_hull_meV_per_atom": 30, "magnetic_order": "antiferromagnetic"}, "notes_on_the_results": {"notes": ["Of the 3.88 that the ions add to the mean permittivity, 0.63 comes from the vibration at 195 cm⁻¹ (kinetic energy 71% O and 16% Sn), 0.46 from that at 100 cm⁻¹ (77% Cu and 12% Sn) and 0.35 from that at 222 cm⁻¹ (49% Sn, 37% O and 12% P). The polar vibrations' mean frequency, weighted by what each adds and taken over inverse squares, is 201 cm⁻¹.", "The lowest optical vibration's kinetic energy is 32% O, 30% Sn, 27% Cu and 11% P, and the highest one's 59% O and 40% P.", "The structure's symmetry forbids piezoelectricity.", "For comparison, the crystal was relaxed again and calculated wholly in PBEsol, with a U of 7 eV on Cu. Its volume there is 0.8% larger. Its gap on the k-mesh is then 2.26 eV. That gives a mean electronic permittivity of 3.43 and a static one of 7.58, with the lowest vibration at 58 cm⁻¹. That relaxation, and any run in PBEsol with phonons or Berry phases, count in this record's times, but not in its values.", "The remaining notes are on the crystal's structure and ground state.", "Without a U, the gap in r²SCAN of a compound with moments on an open d shell can be several times too narrow."]}, "run_times": {"this_property": ["r²SCAN finite-difference Γ-point phonons with their ground state (48 atoms, 36 k-points, spin-polarised): 18 min on 16 vCPUs (AMD EPYC).", "r²SCAN single point with Berry-phase polarisation, 73 runs (48 atoms, 54 k-points, spin-polarised): 30 s to 2.9 min each on 16 vCPUs, summing to 1.9 h.", "HSE06 single point (48 atoms, 8 k-points, spin-polarised): 3.1 min on 16 vCPUs (Intel Xeon).", "HSE06 DFPT permittivity and Born charges with their ground state (48 atoms, 8 k-points, further k-points of its own for the field's response, spin-polarised): 20 min on 32 vCPUs (Intel Xeon).", "PBEsol+U single point, 3 runs (48 atoms, spin-polarised): from 19 s (20 k-points) to 97 s (64 k-points) on 16 vCPUs (Intel Xeon), summing to 2.3 min.", "PBEsol+U search for the lowest filling of the orbitals (48 atoms, 6 k-points, spin-polarised, light settings): 2.4 min on 4 vCPUs (Intel Xeon).", "PBEsol+U relaxation (48 atoms, 20 k-points, spin-polarised, 7 steps): 33 s on 16 vCPUs (Intel Xeon).", "PBEsol+U single point with band energies, 2 runs (48 atoms, 64 k-points, spin-polarised): 1.9 min (bands at 103 k-points) and 2.0 min (bands at 52 k-points) on 16 vCPUs (Intel Xeon).", "PBEsol+U DFPT Γ-point phonons, permittivity and Born charges with their ground state (48 atoms, 36 k-points, further k-points of its own for the field's response, spin-polarised): 60 min on 16 vCPUs (Intel Xeon).", "Together these used 65 vCPU-hours."]}}